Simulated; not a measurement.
{"material": "VPd₂ on β-Ga₂O₃(100)", "family": "contacts to zinc oxide and gallium oxide", "design": {"semiconductor": "beta-Ga2O3", "face": "(100)", "contact": "VPd2"}, "name": "VPd₂ on β-Ga₂O₃(100)", "semiconductor": "beta-Ga2O3", "semiconductor_face": "(100)", "contact": "VPd2", "contact_structure": "relaxed from COD 1523676", "contact_space_group": "Immm", "spin": "none, so any magnetic order is left out", "terminating_element": null, "segregated_element": null, "method": "Periodic cells of alternating semiconductor and contact, each with two interfaces and its own orientation of the contact, which takes the strain. The learned potential PET-MAD chose each cell's endings and arrangement. The DFT code then relaxed all but the semiconductor's middle in r²SCAN (PAW, 480 eV). A barrier joins r²SCAN's Fermi level to the bulk's HSE06 band edges through the electrostatic potential in that middle. It and the interface energy are means of the cell's two interfaces. The interface energy is against the bulk semiconductor and the strained contact, whose strain energy is the learned potential's, at the chemical potentials given, which are in the middle of any range that is left free, and against the pure element for any added atoms. That with no reservoir has each cell at the potentials that favour it least, of those that the two crystals allow. A relaxation has settled once its forces are under 0.12 eV/Å and the next step promises under 0.03 eV, or once they are under 0.35 eV/Å and two steps have gained under 0.03 eV.", "check_against_measurements": {"summary": "This method failed its comparison with measurements on such contacts. Against published electron barriers of 28 contacts on ZnO and β-Ga₂O₃, it was 0.57 eV off (root mean square), and 0.28 eV too low on average. The difference between two contacts was 0.75 eV off, which is worse than the 0.25 eV of predicting none, as it makes barriers vary with the metal far more than measured ones do. Compounds and interface energies are unchecked. That comparison came before the search was made to favour stoichiometric faces, and a rerun of most of its cases was still worse than predicting none. The calculated gaps of ZnO and β-Ga₂O₃ are only 2.50 and 4.19 eV, against a measured 3.35 (as quoted in Allen's thesis, University of Canterbury, 2008) and 4.88 (as quoted by Mock et al., Physical Review B 96, 245205, 2017), so hole barriers are probably too low. So these values are this method's, and aren't known to be a real contact's.", "properties": {}}, "notes": ["every interface is clean and at 0 K; the search lets the outer 3 to 4 Å of each crystal mix, which for a reactive metal can take up most or all of the contact, as that may be only 11 Å thick", "the search is short and can miss the lowest arrangement, and the barriers have no image lowering or band bending", "the k-mesh is shifted to leave out the zone's centre, so states at a band's very edge aren't sampled; a negative barrier means that the Fermi level lies in the band, and its size is rough", "in choosing the cells, any more or less O than a stoichiometric face has was priced at whichever end of the semiconductor's range of chemical potentials favours it least"], "caution": "Some of these results are doubtful; see the notes after them.", "electron_barrier_eV": 0.5, "hole_barrier_eV": 3.68, "hse06_band_gap_eV": 4.19, "interface_energy_J_per_m2": 0.75, "interface_energy_with_no_reservoir_J_per_m2": 1.4, "values_are": "means over the cells", "cells_without_a_result": 0, "barrier_standard_error_eV": 0.27, "barrier_standard_error_is": "from the 0.27 eV by which such a contact's cells usually scatter", "chemical_potentials_against_the_elements_eV": {"Ga": -2.61, "O": -1.74, "V": -0.42, "Pd": -0.21}, "cells": [{"contact_face": "(011)", "contact_strains_percent": [6.8, 0.4], "area_angstrom2": 52.9, "formula": "Ga55O84Pd32V20", "electron_barrier_eV": 0.5, "hole_barrier_eV": 3.68, "interface_energy_J_per_m2": 0.75, "rough_electron_barriers_at_the_semiconductors_upper_and_lower_faces_from_the_field_in_its_middle_eV": [0.33, 0.68], "k_mesh": [6, 4, 1], "largest_force_eV_per_angstrom": 0.113, "relaxation_settled": true, "thickest_mixed_layer_angstrom": 1.8, "contact_atoms": 52, "contact_atoms_over_3.6_angstrom_from_the_semiconductors": 31, "structure_from_the_learned_potential": {"lattice_angstrom": [[0.0, 5.808, 0.0], [-9.115, 0.0, 0.0], [-0.881, 1.68, 41.868]], "species": ["V", "V", "V", "V", "Pd", "Pd", "Pd", "Pd", "Pd", "Pd", "Pd", "Pd", "Ga", "V", "Ga", "Ga", "O", "V", "V", "O", "Ga", "O", "O", "O", "O", "O", "O", "O", "Ga", "O", "Ga", "O", "O", "Ga", "Ga", "Ga", "Ga", "O", "O", "O", "O", "O", "O", "Ga", "Ga", "Ga", "Ga", "Ga", "Ga", "O", "O", "O", "O", "O", "O", "O", "O", "O", "O", "O", "O", "Ga", "Ga", "Ga", "Ga", "Ga", "Ga", "O", "O", "O", "O", "O", "O", "Ga", "Ga", "Ga", "Ga", "Ga", "Ga", "O", "O", "O", "O", "O", "O", "O", "O", "O", "O", "O", "O", "Ga", "Ga", "Ga", "Ga", "Ga", "Ga", "O", "O", "O", "O", "O", "O", "Ga", "Ga", "Ga", "Ga", "Ga", "Ga", "O", "O", "O", "O", "O", "O", "O", "O", "O", "O", "O", "O", "Ga", "Ga", "Ga", "Ga", "Ga", "Ga", "O", "O", "O", "O", "O", "O", "Ga", "Ga", "Ga", "O", "Ga", "O", "Ga", "Ga", "O", "O", "O", "O", "O", "O", "O", "O", "O", "Ga", "Ga", "Ga", "O", "V", "V", "V", "V", "V", "Pd", "Pd", "Pd", "Pd", "Pd", "Pd", "Pd", "Pd", "V", "V", "V", "V", "Pd", "Pd", "Pd", "Pd", "Pd", "Pd", "Pd", "Pd", "V", "V", "V", "V", "Pd", "Pd", "Pd", "Pd", "Pd", "Pd", "Pd", "Pd"], "cartesian_positions_angstrom": [[-6.887, 5.785, -17.779], [-6.897, 2.852, -17.722], [-2.579, 1.392, -17.54], [-2.594, 4.328, -17.506], [-5.014, 4.376, -16.608], [-0.765, 2.84, -16.368], [-5.003, 1.416, -16.554], [-0.823, 5.767, -16.32], [-7.661, 4.338, -15.698], [-7.638, 1.366, -15.686], [-3.115, 3.017, -15.165], [-3.194, 5.866, -15.085], [-5.906, 2.908, -14.731], [-5.829, 5.699, -14.569], [-0.633, 1.578, -14.143], [-8.122, 4.576, -13.204], [-0.471, -0.0, -13.067], [-1.885, 4.464, -13.017], [-4.249, 4.382, -12.976], [-0.29, 3.096, -12.933], [-4.202, 1.418, -12.897], [-5.604, 2.856, -12.852], [-5.664, 0.004, -12.842], [-3.0, 2.914, -12.632], [-3.066, 5.771, -12.376], [-7.635, 4.325, -11.256], [-7.599, 1.682, -11.022], [-1.538, 4.24, -10.982], [-0.032, 2.831, -10.894], [-4.563, 4.179, -10.937], [-6.106, 2.887, -10.888], [-4.528, 1.581, -10.919], [-1.508, 1.642, -10.812], [-2.985, 2.844, -10.638], [-7.599, 0.057, -10.12], [-1.509, 0.017, -9.992], [-4.551, -0.036, -9.968], [-6.116, 0.018, -9.038], [-9.069, 0.009, -9.023], [-3.032, 0.02, -8.967], [-6.084, 2.924, -8.951], [-9.102, 2.958, -8.939], [-3.046, 2.926, -8.793], [-7.596, 2.937, -7.879], [-1.472, 2.93, -7.822], [-4.605, 2.934, -7.814], [-6.096, 5.755, -7.042], [-9.096, 5.746, -7.046], [-3.034, 5.735, -7.024], [-4.581, 4.554, -6.988], [-7.588, 4.528, -6.976], [-1.499, 4.545, -6.976], [-7.592, 1.349, -6.909], [-1.497, 1.333, -6.896], [-4.581, 1.335, -6.896], [-3.04, 0.154, -5.067], [0.008, 0.156, -5.063], [-6.082, 0.158, -5.06], [-3.038, 2.77, -4.931], [0.0, 2.77, -4.931], [-6.076, 2.77, -4.931], [-1.519, 1.561, -4.864], [-7.596, 1.561, -4.864], [-4.557, 1.561, -4.864], [-3.038, 4.38, -4.054], [0.0, 4.38, -4.054], [-6.076, 4.38, -4.054], [-1.519, 4.423, -3.02], [-7.596, 4.423, -3.02], [-4.557, 4.423, -3.02], [-1.519, 1.426, -2.931], [-7.596, 1.426, -2.931], [-4.557, 1.426, -2.931], [0.0, 1.469, -1.897], [-6.076, 1.469, -1.897], [-3.038, 1.469, -1.897], [-1.519, 4.288, -1.087], [-7.596, 4.288, -1.087], [-4.557, 4.288, -1.087], [0.0, 3.079, -1.02], [-6.076, 3.079, -1.02], [-3.038, 3.079, -1.02], [0.0, 5.69, -0.913], [-6.076, 5.69, -0.913], [-3.038, 5.69, -0.913], [-1.519, 4.504, 0.913], [-7.596, 4.504, 0.913], [-4.557, 4.504, 0.913], [-1.519, 1.308, 1.02], [-7.596, 1.308, 1.02], [-4.557, 1.308, 1.02], [0.0, 0.099, 1.087], [-6.076, 0.099, 1.087], [-3.038, 0.099, 1.087], [-1.519, 2.918, 1.897], [-7.596, 2.918, 1.897], [-4.557, 2.918, 1.897], [0.0, 2.961, 2.931], [-6.076, 2.961, 2.931], [-3.038, 2.961, 2.931], [0.0, 5.772, 3.02], [-6.076, 5.772, 3.02], [-3.038, 5.772, 3.02], [-7.596, 0.006, 4.054], [-4.557, 0.006, 4.054], [-1.519, 0.006, 4.054], [0.0, 2.826, 4.864], [-6.076, 2.826, 4.864], [-3.038, 2.826, 4.864], [-7.596, 1.616, 4.931], [-4.557, 1.616, 4.931], [-1.519, 1.616, 4.931], [-7.598, 4.231, 5.057], [-4.563, 4.237, 5.076], [-1.511, 4.236, 5.074], [-6.115, 3.042, 6.896], [-9.084, 3.037, 6.901], [-3.031, 3.05, 6.896], [-6.114, 5.652, 7.0], [-9.087, 5.656, 7.001], [-3.032, 5.637, 7.025], [-4.574, 4.454, 7.038], [-1.501, 4.448, 7.043], [-7.602, 4.43, 7.042], [-6.133, 1.457, 7.85], [-3.029, 1.462, 7.836], [-9.07, 1.455, 7.864], [-4.596, 1.485, 8.831], [-1.479, 1.48, 8.869], [-4.611, 4.32, 8.973], [-1.454, 4.319, 8.993], [-7.6, 1.483, 9.024], [-7.602, 4.338, 9.072], [-3.039, 4.343, 9.938], [-6.068, 4.372, 10.057], [-9.116, 4.347, 10.085], [-3.041, 0.146, 10.764], [-4.46, 1.426, 10.699], [-3.058, 2.742, 10.785], [-1.648, 1.451, 10.751], [-7.583, 1.435, 10.972], [-6.013, 0.148, 11.065], [-0.026, 0.123, 11.138], [-6.072, 2.803, 11.111], [-0.033, 2.774, 11.161], [-4.434, 1.468, 12.685], [-4.505, 4.363, 12.891], [-1.746, 1.463, 12.774], [-1.825, 4.398, 12.864], [-7.262, 1.403, 13.001], [-5.672, 2.902, 13.042], [-0.609, 2.954, 13.116], [-0.569, 5.789, 13.13], [-7.126, 4.511, 13.172], [-5.637, 5.841, 13.197], [-3.181, 4.712, 14.136], [-3.216, 1.19, 14.133], [-7.643, 3.273, 14.601], [-7.581, 5.88, 14.526], [-5.636, 1.682, 15.445], [-5.606, 4.605, 15.729], [-0.955, 3.113, 15.619], [-0.994, 0.198, 15.638], [-3.491, 3.072, 16.405], [-3.482, 0.236, 16.565], [-8.087, 1.657, 16.733], [-8.078, 4.54, 16.852], [-6.124, 0.307, 17.71], [-1.614, 4.508, 17.75], [-1.607, 1.716, 17.749], [-6.137, 2.995, 17.731], [-8.828, 0.237, 18.989], [-4.158, 1.679, 18.767], [-8.806, 3.073, 19.041], [-4.193, 4.518, 18.683], [-2.215, 0.18, 19.918], [-6.572, 1.643, 19.902], [-2.196, 3.12, 19.961], [-6.628, 4.569, 19.765], [-4.679, 0.124, 20.935], [-0.364, 1.616, 21.116], [-4.679, 3.178, 20.944], [-0.358, 4.587, 21.105], [-7.461, 0.171, 21.998], [-2.793, 1.635, 22.211], [-7.475, 3.133, 21.966], [-2.774, 4.564, 22.249], [-0.684, 0.2, 23.399], [-5.35, 1.668, 23.005], [-0.694, 3.079, 23.338], [-5.333, 4.546, 23.066]]}, "structure_relaxed_in_r2scan": {"lattice_angstrom": [[0.0, 5.808, 0.0], [-9.115, 0.0, 0.0], [-0.939, 1.591, 41.791]], "species": ["V", "V", "V", "V", "Pd", "Pd", "Pd", "Pd", "Pd", "Pd", "Pd", "Pd", "Ga", "V", "Ga", "Ga", "O", "V", "V", "O", "Ga", "O", "O", "O", "O", "O", "O", "O", "Ga", "O", "Ga", "O", "O", "Ga", "Ga", "Ga", "Ga", "O", "O", "O", "O", "O", "O", "Ga", "Ga", "Ga", "Ga", "Ga", "Ga", "O", "O", "O", "O", "O", "O", "O", "O", "O", "O", "O", "O", "Ga", "Ga", "Ga", "Ga", "Ga", "Ga", "O", "O", "O", "O", "O", "O", "Ga", "Ga", "Ga", "Ga", "Ga", "Ga", "O", "O", "O", "O", "O", "O", "O", "O", "O", "O", "O", "O", "Ga", "Ga", "Ga", "Ga", "Ga", "Ga", "O", "O", "O", "O", "O", "O", "Ga", "Ga", "Ga", "Ga", "Ga", "Ga", "O", "O", "O", "O", "O", "O", "O", "O", "O", "O", "O", "O", "Ga", "Ga", "Ga", "Ga", "Ga", "Ga", "O", "O", "O", "O", "O", "O", "Ga", "Ga", "Ga", "O", "Ga", "O", "Ga", "Ga", "O", "O", "O", "O", "O", "O", "O", "O", "O", "Ga", "Ga", "Ga", "O", "V", "V", "V", "V", "V", "Pd", "Pd", "Pd", "Pd", "Pd", "Pd", "Pd", "Pd", "V", "V", "V", "V", "Pd", "Pd", "Pd", "Pd", "Pd", "Pd", "Pd", "Pd", "V", "V", "V", "V", "Pd", "Pd", "Pd", "Pd", "Pd", "Pd", "Pd", "Pd"], "cartesian_positions_angstrom": [[-6.864, 5.803, -17.762], [-6.888, 2.893, -17.697], [-2.557, 1.422, -17.53], [-2.55, 4.321, -17.489], [-4.949, 4.398, -16.58], [-0.715, 2.867, -16.455], [-4.968, 1.448, -16.503], [-0.787, 5.776, -16.389], [-7.616, 4.399, -15.678], [-7.631, 1.402, -15.662], [-3.017, 3.06, -15.106], [-3.127, 5.914, -15.018], [-5.884, 2.948, -14.73], [-5.784, 5.719, -14.54], [-0.681, 1.654, -14.243], [-8.121, 4.604, -13.236], [-0.523, 0.032, -13.121], [-1.856, 4.542, -12.982], [-4.302, 4.425, -12.95], [-0.324, 3.145, -12.923], [-4.094, 1.399, -12.905], [-5.557, 2.833, -12.852], [-5.656, 0.044, -12.789], [-3.016, 2.981, -12.57], [-3.091, 5.695, -12.144], [-7.648, 4.333, -11.228], [-7.603, 1.692, -10.976], [-1.495, 4.244, -10.909], [-0.022, 2.867, -10.904], [-4.62, 4.166, -10.872], [-6.091, 2.862, -10.891], [-4.526, 1.603, -10.861], [-1.489, 1.669, -10.76], [-2.985, 2.861, -10.625], [-7.599, 0.056, -10.098], [-1.518, 0.037, -9.978], [-4.55, -0.024, -9.98], [-6.112, 0.029, -9.005], [-9.071, 0.032, -8.986], [-3.04, 0.022, -8.936], [-6.094, 2.913, -8.913], [-9.096, 2.954, -8.903], [-3.042, 2.933, -8.767], [-7.597, 2.941, -7.861], [-1.469, 2.936, -7.818], [-4.608, 2.938, -7.816], [-6.095, 5.754, -7.045], [-9.098, 5.744, -7.044], [-3.037, 5.73, -7.022], [-4.583, 4.546, -6.942], [-7.589, 4.528, -6.93], [-1.5, 4.542, -6.932], [-7.594, 1.348, -6.873], [-1.5, 1.336, -6.868], [-4.58, 1.338, -6.868], [-3.04, 0.162, -5.037], [0.004, 0.165, -5.03], [-6.08, 0.166, -5.028], [-3.038, 2.77, -4.931], [0.0, 2.77, -4.931], [-6.076, 2.77, -4.931], [-1.519, 1.561, -4.864], [-7.596, 1.561, -4.864], [-4.557, 1.561, -4.864], [-3.038, 4.38, -4.054], [0.0, 4.38, -4.054], [-6.076, 4.38, -4.054], [-1.519, 4.423, -3.02], [-7.596, 4.423, -3.02], [-4.557, 4.423, -3.02], [-1.519, 1.426, -2.931], [-7.596, 1.426, -2.931], [-4.557, 1.426, -2.931], [0.0, 1.469, -1.897], [-6.076, 1.469, -1.897], [-3.038, 1.469, -1.897], [-1.519, 4.288, -1.087], [-7.596, 4.288, -1.087], [-4.557, 4.288, -1.087], [0.0, 3.079, -1.02], [-6.076, 3.079, -1.02], [-3.038, 3.079, -1.02], [0.0, 5.69, -0.913], [-6.076, 5.69, -0.913], [-3.038, 5.69, -0.913], [-1.519, 4.504, 0.913], [-7.596, 4.504, 0.913], [-4.557, 4.504, 0.913], [-1.519, 1.308, 1.02], [-7.596, 1.308, 1.02], [-4.557, 1.308, 1.02], [0.0, 0.099, 1.087], [-6.076, 0.099, 1.087], [-3.038, 0.099, 1.087], [-1.519, 2.918, 1.897], [-7.596, 2.918, 1.897], [-4.557, 2.918, 1.897], [0.0, 2.961, 2.931], [-6.076, 2.961, 2.931], [-3.038, 2.961, 2.931], [0.0, 5.772, 3.02], [-6.076, 5.772, 3.02], [-3.038, 5.772, 3.02], [-7.596, 0.006, 4.054], [-4.557, 0.006, 4.054], [-1.519, 0.006, 4.054], [0.0, 2.826, 4.864], [-6.076, 2.826, 4.864], [-3.038, 2.826, 4.864], [-7.596, 1.616, 4.931], [-4.557, 1.616, 4.931], [-1.519, 1.616, 4.931], [-7.599, 4.223, 5.027], [-4.561, 4.229, 5.047], [-1.513, 4.228, 5.044], [-6.113, 3.046, 6.866], [-9.087, 3.043, 6.869], [-3.033, 3.052, 6.871], [-6.111, 5.66, 6.949], [-9.089, 5.664, 6.956], [-3.033, 5.652, 6.974], [-4.57, 4.46, 7.036], [-1.504, 4.455, 7.04], [-7.6, 4.436, 7.044], [-6.133, 1.454, 7.836], [-3.035, 1.46, 7.842], [-9.072, 1.456, 7.85], [-4.602, 1.488, 8.807], [-1.48, 1.492, 8.838], [-4.609, 4.326, 8.946], [-1.457, 4.323, 8.964], [-7.6, 1.496, 8.981], [-7.6, 4.33, 9.03], [-3.038, 4.344, 9.938], [-6.068, 4.357, 10.045], [-9.115, 4.358, 10.067], [-3.044, 0.168, 10.687], [-4.478, 1.43, 10.703], [-3.063, 2.73, 10.727], [-1.635, 1.457, 10.742], [-7.59, 1.461, 10.967], [-6.049, 0.15, 11.011], [-0.026, 0.144, 11.074], [-6.04, 2.792, 11.077], [-0.021, 2.781, 11.105], [-4.429, 1.404, 12.671], [-4.484, 4.407, 12.886], [-1.743, 1.475, 12.721], [-1.81, 4.406, 12.781], [-7.281, 1.397, 12.965], [-5.554, 2.882, 13.108], [-0.636, 2.968, 13.127], [-0.585, 5.802, 13.122], [-7.171, 4.494, 13.202], [-5.749, 5.826, 13.178], [-3.144, 4.711, 14.152], [-3.193, 1.163, 14.167], [-7.585, 3.064, 14.501], [-7.633, 5.924, 14.541], [-5.58, 1.579, 15.436], [-5.583, 4.562, 15.593], [-0.943, 2.995, 15.609], [-0.995, 0.118, 15.62], [-3.493, 3.028, 16.36], [-3.5, 0.164, 16.544], [-8.015, 1.56, 16.671], [-8.062, 4.454, 16.69], [-6.114, 0.131, 17.684], [-1.627, 4.443, 17.685], [-1.629, 1.598, 17.707], [-6.128, 3.012, 17.685], [-8.831, 0.123, 18.885], [-4.184, 1.61, 18.693], [-8.824, 3.016, 18.893], [-4.182, 4.449, 18.68], [-2.209, 0.117, 19.885], [-6.639, 1.58, 19.79], [-2.196, 3.033, 19.899], [-6.632, 4.488, 19.771], [-4.7, 0.13, 20.884], [-0.308, 1.576, 20.992], [-4.699, 3.026, 20.89], [-0.319, 4.483, 21.019], [-7.452, 0.118, 21.939], [-2.809, 1.571, 22.15], [-7.453, 3.046, 21.938], [-2.81, 4.482, 22.164], [-0.704, 0.123, 23.245], [-5.365, 1.601, 22.989], [-0.706, 3.015, 23.213], [-5.363, 4.469, 22.989]]}}], "notes_on_the_results": {"notes": ["in cell 1 one or more of the contact's atoms have at least four O neighbours, as in their oxide, which the mixed layer's thickness can miss; the barrier is that of this reacted interface", "in its cell the two crystals have mixed, so the interface isn't abrupt: the barrier there is that of the mixed layer found, and not of the contact's own crystal and face, and the interface energy includes the heat of that reaction, as far as this thin cell and short search let it go", "the search could add or remove atoms at the chemical potentials given, as if from a reservoir, and the interface energy includes what that gained; had the two crystals been their only source, with pure elements left over, the same cells would give 1.40 J/m², or less if those elements reacted in turn", "the valence edge is the highest level on the k-mesh, without spin–orbit coupling, so the gap and the hole barrier may be a little over this method's converged values"]}, "run_times": ["structure search with the learned potential PET-MAD, 3 runs (185 to 231 atoms): 731 to 828 s each on 16 vCPUs (AMD EPYC, Intel Xeon).", "r²SCAN relaxation (191 atoms): 528 s on 16 vCPUs (Intel Xeon).", "r²SCAN single point (191 atoms): 603 s on 60 vCPUs (Intel Xeon)."]}